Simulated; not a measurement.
{"formula": "CaLaAl3O7", "space_group": "Cmm2", "property": "electric field gradients and quadrupole couplings", "method": {"name": "r²SCAN", "program": "dft", "known_error": "In our tests on 74 crystals, 83 quadrupole couplings of various elements lay typically 10% from the measured ones, and within 25% four times in five, though small ones can be far off."}, "notes": ["The gradients are for atoms at rest. Vzz is the tensor's principal value of largest size. A coupling is the size of eQVzz/h, for the isotope's tabulated quadrupole moment Q (Stone, IAEA, INDC(NDS)-0833, 2021). A site's number counts its element's sites in the structure's order.", "The remaining notes are on the crystal's structure and ground state.", "The gap in r²SCAN is typically 20 to 30% too narrow, by our tests."], "caution": "Some of these results are doubtful; see the notes after them.", "structure": {"cell": {"a": 10.894, "b": 11.169, "c": 5.151}, "sites": [["Ca", "4d", 0.1588, 0, 0], ["La", "4e", 0, 0.3353, 0.0237], ["Al", "4c", 0.25, 0.25, 0.5251], ["Al", "4d", 0.3523, 0, 0.5559], ["Al", "4e", 0, 0.1396, 0.4767], ["O", "2a", 0, 0, 0.3288], ["O", "2b", 0, 0.5, 0.6917], ["O", "4d", 0.3586, 0, 0.2191], ["O", "4e", 0, 0.1406, 0.813], ["O", "8f", 0.1238, 0.2151, 0.3284], ["O", "8f", 0.2126, 0.3755, 0.7154]], "relaxed_in": "r²SCAN", "starting_structure": "a calculated one from the Alexandria database"}, "values": {"sites": {"Ca": {"Vzz_1e21_V_per_m2": -3.41, "asymmetry": 0.1, "isotope": "43Ca", "quadrupole_coupling_size_MHz": 3.37, "highest_NQR_line_MHz": 0.721}, "La": {"Vzz_1e21_V_per_m2": -18.8, "asymmetry": 0.02, "isotope": "139La", "quadrupole_coupling_size_MHz": 93.7, "highest_NQR_line_MHz": 20.1}, "Al1": {"Vzz_1e21_V_per_m2": 0.58, "asymmetry": 0.56, "Vzz_axis": "along c", "isotope": "27Al", "quadrupole_coupling_size_MHz": 2.05, "highest_NQR_line_MHz": 0.584}, "Al2": {"Vzz_1e21_V_per_m2": -1.99, "asymmetry": 0.54, "Vzz_axis": "towards a neighbouring O", "isotope": "27Al", "quadrupole_coupling_size_MHz": 7.07, "highest_NQR_line_MHz": 2.02}, "Al3": {"Vzz_1e21_V_per_m2": -1.8, "asymmetry": 0.5, "Vzz_axis": "towards a neighbouring O", "isotope": "27Al", "quadrupole_coupling_size_MHz": 6.37, "highest_NQR_line_MHz": 1.83}, "O1": {"Vzz_1e21_V_per_m2": -0.79, "asymmetry": 0.83, "isotope": "17O", "quadrupole_coupling_size_MHz": 0.491, "highest_NQR_line_MHz": 0.134}, "O2": {"Vzz_1e21_V_per_m2": -0.98, "asymmetry": 0.56, "isotope": "17O", "quadrupole_coupling_size_MHz": 0.608, "highest_NQR_line_MHz": 0.173}, "O3": {"Vzz_1e21_V_per_m2": 1.73, "asymmetry": 0.18, "isotope": "17O", "quadrupole_coupling_size_MHz": 1.07, "highest_NQR_line_MHz": 0.318}, "O4": {"Vzz_1e21_V_per_m2": 1.27, "asymmetry": 0.29, "isotope": "17O", "quadrupole_coupling_size_MHz": 0.786, "highest_NQR_line_MHz": 0.232}, "O5": {"Vzz_1e21_V_per_m2": -1.3, "asymmetry": 0.77, "isotope": "17O", "quadrupole_coupling_size_MHz": 0.804, "highest_NQR_line_MHz": 0.221}, "O6": {"Vzz_1e21_V_per_m2": 1.68, "asymmetry": 0.93, "isotope": "17O", "quadrupole_coupling_size_MHz": 1.04, "highest_NQR_line_MHz": 0.277}}}, "ground_state": {"method": "r²SCAN", "program": "dft", "energy_above_hull_meV_per_atom": 13, "magnetic_order": "none"}, "notes_on_the_results": {"notes": ["By Löwdin's projections, Al1's p orbital along the axis of Vzz holds 0.41 electrons, and the two across it 0.41 each on average; Al2's p orbital along the axis of Vzz holds 0.45 electrons, and the two across it 0.41 each on average; Al3's p orbital along the axis of Vzz holds 0.44 electrons, and the two across it 0.41 each on average. These counts move charge from anions to cations, so they compare only between sites with like neighbours, and to about 0.03 electron. In our tests an imbalance of under 0.2 electron followed the gradient poorly.", "Where the asymmetry is near 1, Vzz's sign and axis say little."]}, "run_times": {"this_property": ["r²SCAN single point with electric field gradients (24 atoms, 128 k-points): 15 s on 16 vCPUs (AMD EPYC).", "r²SCAN single point (24 atoms, 128 k-points): 12 s on 16 vCPUs (AMD EPYC).", "Together these used 7.2 vCPU-minutes."]}}